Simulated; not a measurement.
{"formula": "KSn4(PO4)3", "space_group": "R3c", "property": "lattice thermal conductivity", "of": {"temperature_K": 300}, "method": {"name": "the phonons' Boltzmann equation with three-phonon, four-phonon and isotope scattering, and wave-like tunnelling between branches, on forces from r²SCAN", "program": "The DFT code, and phono3py 4.13, with our own scripts for the force constants, the four-phonon rates and the isotopes' scattering", "known_error": "In our test of r²SCAN near 300 K on 44 crystals that are bonded in three dimensions, it lay typically 13% above single crystals' measured values and 50% above polycrystals', and one in ten was off by a factor of 2. Our first tests had four-phonon rates from the quartic constants alone. With this record's method, on r²SCAN's or r²SCAN+rVV10's forces from the DFT code, 68 crystals' conductivities near 300 K lay a median of 12% above their measured values, and missed them by a factor of 1.3 on average. Most of those have no molecular ion."}, "notes": ["The conductivity is a mean over directions, for the perfect lattice as it is at 0 K, whether or not that survives to this temperature.", "The force constants were fitted to the forces in 48 randomly displaced supercells, with Born charges found by perturbation theory with r²SCAN.", "The strongest bonds set the cubic forces' share, which says little of a loosely held atom.", "The carriers' medians are weighted by the heat that each mode carries, and that of the free path needn't be the product of the other two. These medians follow whichever modes still carry the heat, so more scattering can raise them.", "Branches are counted from the lowest at each wavevector.", "The phonons' mesh has 225 wavevectors, and a listed mode's share of the heat is that of all its equivalent wavevectors together. The modes nearest Γ also stand for the longer waves that the mesh misses, so their shares, and those of the lowest frequencies, depend on the mesh.", "Tunnelling between branches is in the conductivity, and is left out of the shares of the heat and of the medians.", "An element's sites are numbered in the order in which the structure lists them.", "Wavevectors q are in the reciprocal axes of the conventional cell.", "The values leave out spin–orbit coupling.", "The remaining notes are on the crystal's structure and ground state.", "The gap in r²SCAN is typically 20 to 30% too narrow, by our tests."], "values": {"conductivity_W_per_m_K": 0.99, "conductivity_by_axis_W_per_m_K": {"a": 0.96, "b": 0.96, "c": 1.1}, "isotopically_pure_conductivity_W_per_m_K": 0.99, "conductivity_in_100_nm_grains_W_per_m_K": 0.83, "conductivity_by_axis_within_one_100_nm_grain_W_per_m_K": {"a": 0.8, "b": 0.8, "c": 0.87}, "frequency_below_which_heat_is_carried_in_100_nm_grains_cm-1": {"50%": 31, "90%": 119}, "percent_of_heat_by_the_lowest_three_branches_in_100_nm_grains": 54, "lattice_thermal_diffusivity_mm2_per_s": 0.58, "isochoric_heat_capacity_MJ_per_m3_K": 1.71, "heat_carriers": {"median_free_path_nm": null, "median_speed_km_per_s": 1.5, "median_lifetime_ps": null, "percent_of_heat_capacity_that_carries_half_the_heat": null}, "frequency_below_which_heat_is_carried_cm-1": {"50%": 27, "90%": 98}, "percent_of_heat_by_frequency_cm-1": {"0 to 20": 28, "20 to 40": 48, "40 to 60": 10, "60 to 80": 3, "80 to 100": 2, "100 to 120": 2, "120 to 140": 1, "140 to 160": 1, "160 to 180": 1, "over 180": 5}, "percent_of_heat_by_branch": {"1": 21, "2": 25, "3": 16, "4": 6, "5": 5, "6": 3, "7 to 120": 23}, "modes_that_carry_the_most_heat": [{"branch": 3, "at": "q = (1/5, 0, 0)", "equivalent_wavevectors": 6, "frequency_cm-1": 23, "speed_km_per_s": 2.5, "lifetime_ps": null, "percent_of_heat": null}, {"branch": 2, "at": "q = (1/5, 0, 0)", "equivalent_wavevectors": 6, "frequency_cm-1": 15, "speed_km_per_s": 1.8, "lifetime_ps": null, "percent_of_heat": null}, {"branch": 1, "at": "q = (1/5, 0, 0)", "equivalent_wavevectors": 6, "frequency_cm-1": 15, "speed_km_per_s": 1.8, "lifetime_ps": null, "percent_of_heat": null}, {"branch": 3, "at": "q = (0, 0, 1/3)", "equivalent_wavevectors": 2, "frequency_cm-1": 14, "speed_km_per_s": 3.1, "lifetime_ps": null, "percent_of_heat": null}, {"branch": 1, "at": "q = (0, 1/5, 1/3)", "equivalent_wavevectors": 6, "frequency_cm-1": 18, "speed_km_per_s": 1.8, "lifetime_ps": null, "percent_of_heat": null}, {"branch": 2, "at": "q = (0, 1/5, 1/3)", "equivalent_wavevectors": 6, "frequency_cm-1": 18, "speed_km_per_s": 1.8, "lifetime_ps": null, "percent_of_heat": null}, {"branch": 2, "at": "q = (1/5, 0, 1/3)", "equivalent_wavevectors": 6, "frequency_cm-1": 18, "speed_km_per_s": 1.8, "lifetime_ps": null, "percent_of_heat": null}, {"branch": 1, "at": "q = (0, 0, 1/3)", "equivalent_wavevectors": 2, "frequency_cm-1": 9, "speed_km_per_s": 1.9, "lifetime_ps": null, "percent_of_heat": null}], "heat_capacity_weighted_anharmonic_linewidth_percent_of_frequency": 3.1, "cubic_forces_at_classical_thermal_displacements_percent_of_harmonic": 14, "four_phonon_percent_of_heat_carrying_phonons_scattering": 13, "tunnelling_percent_of_conductivity": 22}, "structure": {"cell": {"a": 9.829, "c": 24.57}, "sites": [["K", "6a", 0, 0, -0.0007], ["Sn", "6a", 0, 0, 0.1492], ["Sn", "18b", 0.1593, 0.409, 0.453], ["P", "18b", 0.005, 0.4703, 0.2494], ["O", "18b", 0.0114, 0.4681, 0.6932], ["O", "18b", 0.0381, 0.2504, 0.9137], ["O", "18b", 0.1119, 0.3712, 0.1266], ["O", "18b", 0.1673, 0.4907, 0.2634]], "relaxed_in": "r²SCAN", "starting_structure": "a measured one from the Crystallography Open Database"}, "ground_state": {"method": "r²SCAN", "program": "dft", "energy_above_hull_meV_per_atom": 0, "magnetic_order": "none"}, "notes_on_the_results": {"notes": ["The isotopes' scattering is by Tamura's formula, with each atom's density of modes from our own sum over 8,333 wavevectors, in place of phono3py's widths.", "The four-phonon rates are our own sum of the golden rule. Beside the quartic constants, their amplitude has the cubic ones in second order, which cancel much of the quartic term where stiff bonds swing.", "Resonances, which the three-phonon rates already count, are subtracted from the four-phonon ones, and a rate that then falls below zero is set to zero.", "The mean conductivity may not be converged, since in the relaxation-time approximation it changes by 12% between a coarser mesh of phonons and this one.", "The conductivity along c may not be converged, since the mesh of phonons has no more wavevectors along c than the coarser one that checks it.", "In a piezoelectric crystal single modes' lifetimes are sensitive to the dynamical quadrupoles, which are left out. So the listed modes have no lifetimes or shares of the heat, and only the speed is given for the carriers.", "The conductivity would be 12% higher without four-phonon scattering, and unchanged in the relaxation-time approximation.", "Our own correction for the longest sound waves, which phono3py's mesh samples poorly, gives 10% of the conductivity.", "The grains' walls are taken to scatter every phonon. The conductivity in grains includes 0.22 W/(m K) of tunnelling, which was calculated again with the walls' scattering added to the modes' widths. The values by axis within one grain include tunnelling.", "Tunnelling isn't calculated again for the mean values without four-phonon scattering and with one isotope of each element, but is held at 0.22 W/(m K).", "By the fitted force constants, the lowest optical mode at Γ is 21 cm⁻¹, with 72% of its kinetic energy on Sn (42% on Sn2 and 30% on Sn1) and 18% on O; and the lowest mode of the waves that double the cell, at q = (1/2, 0, 1/2), is 29 cm⁻¹, with 69% of its kinetic energy on Sn (46% on Sn2 and 22% on Sn1) and 21% on O. Under 40 cm⁻¹ the fit can be off by tens of cm⁻¹, and can hide a weak instability. A mode can be low because its atoms are heavy, so these shares needn't show which atom is held most loosely.", "A separate calculation of its harmonic spectrum, by frozen waves, found no imaginary mode at its own wavevectors."]}, "run_times": {"this_property": ["Drawing of randomly displaced supercells: 4 s on 4 vCPUs (AMD EPYC).", "r²SCAN single point, 52 runs: from 13 s (120 atoms, 2 k-points) to 1.7 min (200 atoms, 4 k-points) on 16 vCPUs, summing to 23 min.", "r²SCAN DFPT permittivity and Born charges with their ground state (40 atoms, 16 k-points, further k-points of its own for the field's response): 35 s on 16 vCPUs (AMD EPYC).", "phono3py and our own script, phonon Boltzmann transport with three-phonon scattering and randomly sampled four-phonon processes, after a fit of force constants to given forces (40 atoms, 225 three-phonon q-points): 18 min on 16 vCPUs (Intel Xeon).", "Together these used 11 vCPU-hours."]}}